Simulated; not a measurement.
{"series": "CoI*, on the clean faces of conductors", "what_changes": "the face", "about": "These values are gathered from the members' own records, and the series may have further members that aren't given here. A pair of members is compared in the methods that have both. The methods disagree on it if two put it in opposite orders, each by more than any stated margin, and it's otherwise too close to tell if one is within that margin. Signs are counted likewise. A percentage is null where the mean size is within the margin. Agreement between methods doesn't show that they're right.", "quantities": [{"quantity": "the energy of Co(solid) + HI(g) → CoI* + 0.5 H2(g), in eV", "methods_and_checks": ["Plane-wave PAW DFT. rev-vdW-DF2 made the structures and vibrations, from starts that learned potentials proposed, and r²SCAN+rVV10, optB88-vdW and RPBE are single points on those structures. optB88-vdW is close kin to rev-vdW-DF2, so their agreement shows little, and RPBE has no dispersion, so it binds large fragments too weakly. A star marks what is adsorbed. Each fragment is alone in its cell on a clean face, where a film that grows is crowded and rough. Energies are electronic, with no zero-point energy unless they say so. Against 9 binding energies of H, O and small molecules on Ru, Rh and Ir, derived from measurements, the mean absolute error was 0.33 eV (29% of the mean size) in rev-vdW-DF2, 0.49 (43%) in r²SCAN+rVV10, 0.33 (29%) in optB88-vdW and 0.29 (25%) in RPBE. In rev-vdW-DF2, all of them were too strong. RPBE's error is mostly that of NH₃ and two alkanes, which it binds too weakly or not at all. In rev-vdW-DF2, 7 differences between them of over 0.2 eV (0.61 on average) were 25% off, and 100% had the right sign. So rev-vdW-DF2 missed our pass mark (0.2 eV and 25%, with differences under 50% off and 85% right in sign). Trends between faces are barely tested. No measured case had a halogen, a precursor or a large ligand, or was on Mo or a compound. In all 26 whole reactions that were checked against tabulated enthalpies (of metal halides, carbonyls and RuO₄), all four methods put the way from the gaseous precursor to the film too far uphill, by a mean 1.6 to 1.9 eV a molecule (47% to 57% of the mean size). Their spread doesn't show this error, and how it's shared among the steps is unknown."], "members": [{"member": "Co(0001)", "rev-vdW-DF2": -0.98, "r²SCAN+rVV10": -1.27, "optB88-vdW": -1.03, "RPBE": -0.47}, {"member": "CoAl(110)", "note": "It has a moment, but r²SCAN+rVV10 would make the whole slab a magnet. So that method ran without spin, and its energy includes rev-vdW-DF2's change with spin, of -0.58 eV. It had the program's warning on its electronic state: unconfirmed state. The solid metal has r²SCAN+rVV10's own change with spin, which is larger than rev-vdW-DF2's. So no energy against it is given in that method where the surface takes rev-vdW-DF2's.", "rev-vdW-DF2": -0.95, "optB88-vdW": -0.99, "RPBE": -0.65}, {"member": "CoSi(100)", "note": "It has a moment, but r²SCAN+rVV10 would make the whole slab a magnet. So that method ran without spin, and its energy includes rev-vdW-DF2's change with spin, of -0.08 eV. The solid metal has r²SCAN+rVV10's own change with spin, which is larger than rev-vdW-DF2's. So no energy against it is given in that method where the surface takes rev-vdW-DF2's.", "rev-vdW-DF2": -1.23, "optB88-vdW": -1.29, "RPBE": -0.92}], "agreement": {"margin": 0.05, "all methods but RPBE": {"on_each_member's_sign": {"agree": 3, "disagree": 0}, "on_each_pair's_order": {"agree": 2, "disagree": 0, "too_close_to_tell": 1}}, "all methods": {"on_each_member's_sign": {"agree": 3, "disagree": 0}, "on_each_pair's_order": {"agree": 2, "disagree": 0, "too_close_to_tell": 1}}, "optB88-vdW against rev-vdW-DF2": {"on_each_member's_sign": {"agree": 3, "disagree": 0}, "on_each_pair's_order": {"agree": 2, "disagree": 0, "too_close_to_tell": 1}, "mean_difference": -0.05, "mean_absolute_difference_as_percent_of_the_mean_size": 4.7, "mean_absolute_difference_in_changes_between_members_as_percent_of_their_mean_size": 7.1}, "RPBE against rev-vdW-DF2": {"on_each_member's_sign": {"agree": 3, "disagree": 0}, "on_each_pair's_order": {"agree": 2, "disagree": 0, "too_close_to_tell": 1}, "mean_difference": 0.373, "mean_absolute_difference_as_percent_of_the_mean_size": 35.4, "mean_absolute_difference_in_changes_between_members_as_percent_of_their_mean_size": 75.0}}}]}